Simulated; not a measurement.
{"material": "amorphous Sc₀.₆Sn₀.₄O₁.₇ on 4H-SiC", "family": "amorphous insulators on GaN and silicon carbide", "design": {"channel": "4H-SiC", "host": "Sc", "guest": "Sn", "share": 0.4, "nitrogen": 0}, "what": "one periodic stack of amorphous Sc₀.₆Sn₀.₄O₁.₇ and 4H-SiC(0001), with two interfaces", "formula": "Sc22Sn15C120H24O75Si120", "method": "Quenched from the melt with the learned potential PET-MAD, and partly relaxed in r²SCAN with the channel's inner planes held. The barriers use this stack's line-up, HSE06 edges for the channel, and dielectric-dependent PBE0 edges for the vibrating glass. The channel is two mirrored halves, whose backs are capped with hydrogen and face each other across a gap.", "check_against_measurements": {"summary": "Barriers for holes were compared with 18 photoemission values from three groups, mostly of simple oxides on GaN. A change of insulator within one group's values was 0.63 eV off, against 1.03 eV for predicting no change, but among the metal oxides alone it was hardly better than predicting no change. Barriers for electrons failed the same check (1.6 eV off, no better than no change), and oxynitrides, the interface's own dipole and the other properties are unchecked.", "properties": {"barrier for holes": {"bar": "missed, with an error in a change of 0.63 eV, where 0.5 was allowed and predicting no change gives 1.03", "least_change_taken_as_resolved": "0.65 eV"}}, "failed": {"barrier for electrons": "an error in a change of 1.63 eV, against a bar of 0.50 and 1.60 for predicting no change"}}, "known_limit": "Against 12 measured cases on GaN and SiC, ten of this method's conduction edges were within about 0.8 eV, as often high as low. MgO's was about 3 eV too low, and that of an oxide of Al and Ti 1.5 eV too high. So a change in the barrier for electrons between insulators was no better than predicting none.", "caveats": ["By our own rule, a cell is partly crystallised if its cations' strongest Bragg peak is over half a perfect crystal's. Glassy ones have 0.15 to 0.4 of it, and some lie between.", "The hybrid's gaps of these glasses can miss those of real films by about 2 eV either way. Silica's is 9.9 eV against a measured 8.9 (Afanas'ev and Stesmans, 2000), and MgO's barriers on GaN are 2.3 eV for holes and 0.1 for electrons, against a measured 1.2 and 2.8 (Supardan and colleagues, 2019)."], "quench_ps": 13.8, "partly_crystallised": false, "strongest_bragg_peak_of_the_cations": 0.215, "barriers_ev": {"electrons": null, "holes": null}, "r2scan_gap_at_one_k_point_ev": 0.075, "largest_force_left_ev_angstrom": 0.043, "structure_from_learned_potential": {"lattice_angstrom": [[9.228, 5.328, 0.0], [-9.228, 5.328, 0.0], [0.0, 0.0, 44.599]], "sites_fractional": [["Si", 0.997, 0.5021, 0.6134], ["Si", 0.1643, 0.8331, 0.6149], ["Si", 0.9939, 0.9958, 0.6147], ["Si", 0.1632, 0.3277, 0.6143], ["Si", 0.329, 0.6676, 0.6158], ["Si", 0.3277, 0.166, 0.6159], ["Si", 0.499, 0.4995, 0.6142], ["Si", 0.6628, 0.8303, 0.6155], ["Si", 0.4995, 0.0017, 0.6154], ["Si", 0.6644, 0.3328, 0.6141], ["Si", 0.8299, 0.6666, 0.6147], ["Si", 0.8304, 0.1664, 0.6149], ["C", 0.1648, 0.6668, 0.6003], ["C", 0.3317, 0.0008, 0.6013], ["C", 0.162, 0.1624, 0.6], ["C", 0.3303, 0.4996, 0.6014], ["C", 0.497, 0.8326, 0.6013], ["C", 0.4969, 0.3314, 0.6007], ["C", 0.6648, 0.6662, 0.6], ["C", 0.8286, 0.9988, 0.6009], ["C", 0.6654, 0.1673, 0.6003], ["C", 0.83, 0.5002, 0.6003], ["C", 0.997, 0.8314, 0.6004], ["C", 0.998, 0.3336, 0.6007], ["Si", 0.1668, 0.6669, 0.5581], ["Si", 0.3331, 0.0004, 0.5587], ["Si", 0.1659, 0.1656, 0.5581], ["Si", 0.3328, 0.5002, 0.5585], ["Si", 0.4994, 0.8331, 0.5586], ["Si", 0.4993, 0.3326, 0.5583], ["Si", 0.6665, 0.6668, 0.558], ["Si", 0.8323, 0.9997, 0.5584], ["Si", 0.6664, 0.1666, 0.5581], ["Si", 0.8326, 0.5002, 0.5579], ["Si", 0.9995, 0.833, 0.5582], ["Si", 0.9996, 0.3332, 0.5582], ["C", 0.1667, 0.5, 0.544], ["C", 0.3333, 0.8333, 0.544], ["C", 0.1667, 1.0, 0.544], ["C", 0.3333, 0.3333, 0.544], ["C", 0.5, 0.6667, 0.544], ["C", 0.5, 0.1667, 0.544], ["C", 0.6667, 0.5, 0.544], ["C", 0.8333, 0.8333, 0.544], ["C", 0.6667, 1.0, 0.544], ["C", 0.8333, 0.3333, 0.544], ["C", 0.0, 0.6667, 0.544], ["C", 0.0, 0.1667, 0.544], ["Si", 0.1667, 0.5, 0.5015], ["Si", 0.3333, 0.8333, 0.5015], ["Si", 0.1667, 1.0, 0.5015], ["Si", 0.3333, 0.3333, 0.5015], ["Si", 0.5, 0.6667, 0.5015], ["Si", 0.5, 0.1667, 0.5015], ["Si", 0.6667, 0.5, 0.5015], ["Si", 0.8333, 0.8333, 0.5015], ["Si", 0.6667, 1.0, 0.5015], ["Si", 0.8333, 0.3333, 0.5015], ["Si", 0.0, 0.6667, 0.5015], ["Si", 0.0, 0.1667, 0.5015], ["C", 0.1667, 0.6667, 0.4874], ["C", 0.3333, 0.0, 0.4874], ["C", 0.1667, 0.1667, 0.4874], ["C", 0.3333, 0.5, 0.4874], ["C", 0.5, 0.8333, 0.4874], ["C", 0.5, 0.3333, 0.4874], ["C", 0.6667, 0.6667, 0.4874], ["C", 0.8333, 0.0, 0.4874], ["C", 0.6667, 0.1667, 0.4874], ["C", 0.8333, 0.5, 0.4874], ["C", 0.0, 0.8333, 0.4874], ["C", 0.0, 0.3333, 0.4874], ["Si", 0.1667, 0.6667, 0.4451], ["Si", 0.3333, 0.0, 0.4451], ["Si", 0.1667, 0.1667, 0.4451], ["Si", 0.3333, 0.5, 0.4451], ["Si", 0.5, 0.8333, 0.4451], ["Si", 0.5, 0.3333, 0.4451], ["Si", 0.6667, 0.6667, 0.4451], ["Si", 0.8333, 0.0, 0.4451], ["Si", 0.6667, 0.1667, 0.4451], ["Si", 0.8333, 0.5, 0.4451], ["Si", 0.0, 0.8333, 0.4451], ["Si", 0.0, 0.3333, 0.4451], ["C", 1.0, 0.5, 0.4311], ["C", 0.1667, 0.8333, 0.4311], ["C", 0.0, 0.0, 0.4311], ["C", 0.1667, 0.3333, 0.4311], ["C", 0.3333, 0.6667, 0.4311], ["C", 0.3333, 0.1667, 0.4311], ["C", 0.5, 0.5, 0.4311], ["C", 0.6667, 0.8333, 0.4311], ["C", 0.5, 1.0, 0.4311], ["C", 0.6667, 0.3333, 0.4311], ["C", 0.8333, 0.6667, 0.4311], ["C", 0.8333, 0.1667, 0.4311], ["Si", 1.0, 0.5, 0.3886], ["Si", 0.1667, 0.8333, 0.3886], ["Si", 0.0, 0.0, 0.3886], ["Si", 0.1667, 0.3333, 0.3886], ["Si", 0.3333, 0.6667, 0.3886], ["Si", 0.3333, 0.1667, 0.3886], ["Si", 0.5, 0.5, 0.3886], ["Si", 0.6667, 0.8333, 0.3886], ["Si", 0.5, 1.0, 0.3886], ["Si", 0.6667, 0.3333, 0.3886], ["Si", 0.8333, 0.6667, 0.3886], ["Si", 0.8333, 0.1667, 0.3886], ["C", 0.1667, 0.6667, 0.3745], ["C", 0.3333, 0.0, 0.3745], ["C", 0.1667, 0.1667, 0.3745], ["C", 0.3333, 0.5, 0.3745], ["C", 0.5, 0.8333, 0.3745], ["C", 0.5, 0.3333, 0.3745], ["C", 0.6667, 0.6667, 0.3745], ["C", 0.8333, 0.0, 0.3745], ["C", 0.6667, 0.1667, 0.3745], ["C", 0.8333, 0.5, 0.3745], ["C", 0.0, 0.8333, 0.3745], ["C", 0.0, 0.3333, 0.3745], ["H", 0.1667, 0.6667, 0.3505], ["H", 0.3333, 0.0, 0.3505], ["H", 0.1667, 0.1667, 0.3505], ["H", 0.3333, 0.5, 0.3505], ["H", 0.5, 0.8333, 0.3505], ["H", 0.5, 0.3333, 0.3505], ["H", 0.6667, 0.6667, 0.3505], ["H", 0.8333, 0.0, 0.3505], ["H", 0.6667, 0.1667, 0.3505], ["H", 0.8333, 0.5, 0.3505], ["H", 0.0, 0.8333, 0.3505], ["H", 0.0, 0.3333, 0.3505], ["Si", 0.0007, 0.5005, 0.9984], ["Si", 0.1671, 0.8335, 0.999], ["Si", 0.0022, 0.0013, 0.0005], ["Si", 0.1699, 0.3397, 0.9974], ["Si", 0.3349, 0.666, 0.9981], ["Si", 0.3332, 0.1655, 0.9998], ["Si", 0.5013, 0.4999, 0.0], ["Si", 0.6703, 0.8341, 0.9999], ["Si", 0.4999, 0.0002, 0.9987], ["Si", 0.6675, 0.3322, 0.9991], ["Si", 0.8339, 0.663, 0.9989], ["Si", 0.8323, 0.1663, 0.9999], ["C", 0.1682, 0.667, 0.0134], ["C", 0.3335, 0.9997, 0.0142], ["C", 0.1681, 0.1699, 0.0136], ["C", 0.3355, 0.5012, 0.0141], ["C", 0.5018, 0.8336, 0.0132], ["C", 0.5005, 0.3325, 0.014], ["C", 0.6684, 0.6666, 0.0141], ["C", 0.8351, 0.0012, 0.0144], ["C", 0.6668, 0.1665, 0.0144], ["C", 0.8335, 0.4984, 0.0142], ["C", 0.9993, 0.8324, 0.0139], ["C", 0.0005, 0.3334, 0.0133], ["Si", 0.167, 0.6667, 0.0555], ["Si", 0.3334, 0.9998, 0.056], ["Si", 0.167, 0.1678, 0.0558], ["Si", 0.3334, 0.5001, 0.0559], ["Si", 0.5, 0.8332, 0.0556], ["Si", 0.5001, 0.333, 0.056], ["Si", 0.667, 0.6666, 0.0561], ["Si", 0.8336, 0.0003, 0.0564], ["Si", 0.6667, 0.1668, 0.0561], ["Si", 0.8334, 0.4996, 0.0559], ["Si", 0.9998, 0.8328, 0.056], ["Si", 0.0003, 0.3335, 0.0556], ["C", 0.1667, 0.5, 0.0704], ["C", 0.3333, 0.8333, 0.0704], ["C", 0.1667, 1.0, 0.0704], ["C", 0.3333, 0.3333, 0.0704], ["C", 0.5, 0.6667, 0.0704], ["C", 0.5, 0.1667, 0.0704], ["C", 0.6667, 0.5, 0.0704], ["C", 0.8333, 0.8333, 0.0704], ["C", 0.6667, 1.0, 0.0704], ["C", 0.8333, 0.3333, 0.0704], ["C", 0.0, 0.6667, 0.0704], ["C", 0.0, 0.1667, 0.0704], ["Si", 0.1667, 0.5, 0.1129], ["Si", 0.3333, 0.8333, 0.1129], ["Si", 0.1667, 1.0, 0.1129], ["Si", 0.3333, 0.3333, 0.1129], ["Si", 0.5, 0.6667, 0.1129], ["Si", 0.5, 0.1667, 0.1129], ["Si", 0.6667, 0.5, 0.1129], ["Si", 0.8333, 0.8333, 0.1129], ["Si", 0.6667, 1.0, 0.1129], ["Si", 0.8333, 0.3333, 0.1129], ["Si", 0.0, 0.6667, 0.1129], ["Si", 0.0, 0.1667, 0.1129], ["C", 0.1667, 0.6667, 0.1271], ["C", 0.3333, 0.0, 0.1271], ["C", 0.1667, 0.1667, 0.1271], ["C", 0.3333, 0.5, 0.1271], ["C", 0.5, 0.8333, 0.1271], ["C", 0.5, 0.3333, 0.1271], ["C", 0.6667, 0.6667, 0.1271], ["C", 0.8333, 0.0, 0.1271], ["C", 0.6667, 0.1667, 0.1271], ["C", 0.8333, 0.5, 0.1271], ["C", 0.0, 0.8333, 0.1271], ["C", 0.0, 0.3333, 0.1271], ["Si", 0.1667, 0.6667, 0.1694], ["Si", 0.3333, 0.0, 0.1694], ["Si", 0.1667, 0.1667, 0.1694], ["Si", 0.3333, 0.5, 0.1694], ["Si", 0.5, 0.8333, 0.1694], ["Si", 0.5, 0.3333, 0.1694], ["Si", 0.6667, 0.6667, 0.1694], ["Si", 0.8333, 0.0, 0.1694], ["Si", 0.6667, 0.1667, 0.1694], ["Si", 0.8333, 0.5, 0.1694], ["Si", 0.0, 0.8333, 0.1694], ["Si", 0.0, 0.3333, 0.1694], ["C", 1.0, 0.5, 0.1834], ["C", 0.1667, 0.8333, 0.1834], ["C", 0.0, 0.0, 0.1834], ["C", 0.1667, 0.3333, 0.1834], ["C", 0.3333, 0.6667, 0.1834], ["C", 0.3333, 0.1667, 0.1834], ["C", 0.5, 0.5, 0.1834], ["C", 0.6667, 0.8333, 0.1834], ["C", 0.5, 1.0, 0.1834], ["C", 0.6667, 0.3333, 0.1834], ["C", 0.8333, 0.6667, 0.1834], ["C", 0.8333, 0.1667, 0.1834], ["Si", 1.0, 0.5, 0.2258], ["Si", 0.1667, 0.8333, 0.2258], ["Si", 0.0, 0.0, 0.2258], ["Si", 0.1667, 0.3333, 0.2258], ["Si", 0.3333, 0.6667, 0.2258], ["Si", 0.3333, 0.1667, 0.2258], ["Si", 0.5, 0.5, 0.2258], ["Si", 0.6667, 0.8333, 0.2258], ["Si", 0.5, 1.0, 0.2258], ["Si", 0.6667, 0.3333, 0.2258], ["Si", 0.8333, 0.6667, 0.2258], ["Si", 0.8333, 0.1667, 0.2258], ["C", 0.1667, 0.6667, 0.24], ["C", 0.3333, 0.0, 0.24], ["C", 0.1667, 0.1667, 0.24], ["C", 0.3333, 0.5, 0.24], ["C", 0.5, 0.8333, 0.24], ["C", 0.5, 0.3333, 0.24], ["C", 0.6667, 0.6667, 0.24], ["C", 0.8333, 0.0, 0.24], ["C", 0.6667, 0.1667, 0.24], ["C", 0.8333, 0.5, 0.24], ["C", 0.0, 0.8333, 0.24], ["C", 0.0, 0.3333, 0.24], ["H", 0.1667, 0.6667, 0.264], ["H", 0.3333, 0.0, 0.264], ["H", 0.1667, 0.1667, 0.264], ["H", 0.3333, 0.5, 0.264], ["H", 0.5, 0.8333, 0.264], ["H", 0.5, 0.3333, 0.264], ["H", 0.6667, 0.6667, 0.264], ["H", 0.8333, 0.0, 0.264], ["H", 0.6667, 0.1667, 0.264], ["H", 0.8333, 0.5, 0.264], ["H", 0.0, 0.8333, 0.264], ["H", 0.0, 0.3333, 0.264], ["Sc", 0.4866, 0.8102, 0.8903], ["O", 0.8247, 0.6633, 0.6519], ["O", 0.8986, 0.193, 0.7615], ["O", 0.1622, 0.8303, 0.6511], ["O", 0.7239, 0.9059, 0.7642], ["Sc", 0.459, 0.334, 0.6824], ["Sc", 0.8455, 0.1267, 0.8768], ["O", 0.996, 0.5033, 0.9626], ["O", 0.5156, 0.1999, 0.9073], ["O", 0.2787, 0.1734, 0.7131], ["O", 0.0841, 0.8721, 0.8521], ["O", 0.4242, 0.6724, 0.7809], ["Sn", 0.7864, 0.2807, 0.8174], ["O", 0.8182, 0.3268, 0.9072], ["O", 0.6732, 0.0306, 0.7123], ["O", 0.8126, 0.4461, 0.8458], ["Sn", 0.6363, 0.3517, 0.7411], ["O", 0.4971, 0.409, 0.7584], ["O", 0.675, 0.002, 0.9086], ["O", 0.9839, 0.4179, 0.7966], ["O", 0.131, 0.6402, 0.755], ["O", 0.1386, 0.5307, 0.7017], ["O", 0.6688, 0.3366, 0.6515], ["Sn", 0.681, 0.0637, 0.7559], ["O", 0.5238, 0.7969, 0.8442], ["Sc", 0.4731, 0.6376, 0.6792], ["O", 0.6635, 0.4838, 0.7039], ["O", 0.6922, 0.8368, 0.9635], ["O", 0.1776, 0.3592, 0.9617], ["O", 0.9877, 0.6853, 0.7027], ["O", 0.3507, 0.0712, 0.8132], ["Sc", 0.7544, 0.5731, 0.8184], ["Sn", 0.2054, 0.6019, 0.7928], ["Sc", 0.1169, 0.9093, 0.808], ["O", 0.3218, 0.876, 0.709], ["Sc", 0.9383, 0.9641, 0.7527], ["O", 0.5017, 0.4386, 0.8273], ["Sn", 0.1693, 0.9915, 0.9341], ["O", 0.8362, 0.9438, 0.8583], ["O", 0.1763, 0.4217, 0.7637], ["Sc", 0.3292, 0.029, 0.7314], ["O", 0.5107, 0.0117, 0.6516], ["Sc", 0.1191, 0.1288, 0.6826], ["O", 0.6535, 0.0543, 0.8019], ["O", 0.3292, 0.1645, 0.9632], ["Sc", 0.6452, 0.1546, 0.935], ["O", 0.8265, 0.6475, 0.9626], ["O", 0.8393, 0.336, 0.6985], ["Sc", 0.2711, 0.3378, 0.7382], ["Sc", 0.0039, 0.4058, 0.7423], ["Sc", 0.0715, 0.2676, 0.7988], ["O", 0.5085, 0.5002, 0.9635], ["Sc", 0.7738, 0.9336, 0.8157], ["O", 0.6373, 0.166, 0.8522], ["Sn", 0.4319, 0.2749, 0.7983], ["O", 0.3711, 0.9035, 0.8735], ["O", 0.9085, 0.1933, 0.8324], ["O", 0.6627, 0.3249, 0.9626], ["O", 0.3241, 0.6718, 0.6531], ["O", 0.3394, 0.665, 0.9622], ["Sc", 0.0261, 0.3531, 0.6772], ["O", 0.9938, 0.6872, 0.8982], ["Sc", 0.1717, 0.7364, 0.871], ["Sn", 0.9049, 0.8067, 0.876], ["Sc", 0.6675, 0.6569, 0.9344], ["O", 0.9508, 0.703, 0.7977], ["Sn", 0.6591, 0.1483, 0.6802], ["O", 0.5038, 0.0085, 0.9629], ["O", 0.3188, 0.1778, 0.6522], ["O", 0.9777, 0.1431, 0.9067], ["O", 0.993, 0.5099, 0.6507], ["O", 0.7399, 0.6457, 0.8569], ["Sn", 0.6761, 0.3419, 0.8801], ["O", 0.6769, 0.4898, 0.9119], ["O", 0.1622, 0.8413, 0.9632], ["O", 0.8168, 0.1502, 0.9631], ["O", 0.9619, 0.974, 0.708], ["O", 0.6709, 0.7052, 0.8024], ["O", 0.24, 0.7704, 0.8204], ["O", 0.5023, 0.5006, 0.6507], ["Sn", 0.8448, 0.0068, 0.9368], ["O", 0.8318, 0.1778, 0.6519], ["Sn", 0.2998, 0.5193, 0.9293], ["O", 0.8462, 0.4689, 0.7483], ["Sc", 0.8111, 0.8221, 0.6834], ["O", 0.2592, 0.6368, 0.8971], ["O", 0.6574, 0.3494, 0.7946], ["Sn", 0.1851, 0.7187, 0.6839], ["O", 0.9801, 0.9833, 0.6509], ["O", 0.6586, 0.813, 0.6519], ["O", 0.9763, 0.004, 0.7987], ["O", 0.529, 0.1343, 0.7566], ["O", 0.1504, 0.3078, 0.6506], ["Sc", 0.4652, 0.3272, 0.9329], ["Sc", 0.4509, 0.965, 0.8325], ["O", 0.0799, 0.2638, 0.7102], ["Sn", 0.8316, 0.51, 0.6795], ["O", 0.2461, 0.4819, 0.8234], ["Sc", 0.6118, 0.6947, 0.7545], ["O", 0.8403, 0.8334, 0.916], ["O", 0.2376, 0.2296, 0.7818], ["O", 0.8219, 0.7429, 0.7466], ["O", 0.3367, 0.3707, 0.9118], ["O", 0.5106, 0.6683, 0.9137], ["O", 0.3897, 0.459, 0.7038], ["Sc", 0.886, 0.5308, 0.9308], ["O", 0.0053, 0.0079, 0.9637], ["Sn", 0.9781, 0.6941, 0.7519], ["Sn", 0.4678, 0.6095, 0.822], ["O", 0.6249, 0.7388, 0.709], ["O", 0.1267, 0.9177, 0.7568], ["O", 0.5301, 0.2052, 0.7037]]}, "structure_after_r2scan": {"lattice_angstrom": [[9.228, 5.328, 0.0], [-9.228, 5.328, 0.0], [0.0, 0.0, 44.599]], "sites_fractional": [["Si", 0.9982, 0.5023, 0.6135], ["Si", 0.1657, 0.8337, 0.615], ["Si", 0.9954, 0.9975, 0.6145], ["Si", 0.1643, 0.3287, 0.6146], ["Si", 0.3307, 0.6681, 0.6156], ["Si", 0.3292, 0.167, 0.6161], ["Si", 0.5, 0.5001, 0.6145], ["Si", 0.6636, 0.831, 0.6154], ["Si", 0.5008, 0.0024, 0.6155], ["Si", 0.6653, 0.3336, 0.6143], ["Si", 0.8314, 0.6675, 0.6146], ["Si", 0.8311, 0.1667, 0.615], ["C", 0.1656, 0.6669, 0.6004], ["C", 0.3327, 0.0013, 0.6015], ["C", 0.1633, 0.1636, 0.6002], ["C", 0.3313, 0.4997, 0.6015], ["C", 0.4978, 0.8332, 0.6012], ["C", 0.4979, 0.3321, 0.6009], ["C", 0.6655, 0.6664, 0.6002], ["C", 0.8294, 0.9994, 0.6009], ["C", 0.6661, 0.1678, 0.6004], ["C", 0.8311, 0.5006, 0.6004], ["C", 0.9983, 0.8324, 0.6005], ["C", 0.9988, 0.3339, 0.6009], ["Si", 0.1671, 0.667, 0.5582], ["Si", 0.3334, 0.0006, 0.5588], ["Si", 0.1663, 0.1659, 0.5582], ["Si", 0.333, 0.5002, 0.5586], ["Si", 0.4997, 0.8334, 0.5587], ["Si", 0.4995, 0.3329, 0.5584], ["Si", 0.6668, 0.6669, 0.5582], ["Si", 0.8324, 0.9999, 0.5585], ["Si", 0.6666, 0.1668, 0.5583], ["Si", 0.8329, 0.5003, 0.558], ["Si", 0.9998, 0.8333, 0.5583], ["Si", 0.9999, 0.3333, 0.5583], ["C", 0.1667, 0.5, 0.544], ["C", 0.3333, 0.8333, 0.544], ["C", 0.1667, 1.0, 0.544], ["C", 0.3333, 0.3333, 0.544], ["C", 0.5, 0.6667, 0.544], ["C", 0.5, 0.1667, 0.544], ["C", 0.6667, 0.5, 0.544], ["C", 0.8333, 0.8333, 0.544], ["C", 0.6667, 1.0, 0.544], ["C", 0.8333, 0.3333, 0.544], ["C", 0.0, 0.6667, 0.544], ["C", 0.0, 0.1667, 0.544], ["Si", 0.1667, 0.5, 0.5015], ["Si", 0.3333, 0.8333, 0.5015], ["Si", 0.1667, 1.0, 0.5015], ["Si", 0.3333, 0.3333, 0.5015], ["Si", 0.5, 0.6667, 0.5015], ["Si", 0.5, 0.1667, 0.5015], ["Si", 0.6667, 0.5, 0.5015], ["Si", 0.8333, 0.8333, 0.5015], ["Si", 0.6667, 1.0, 0.5015], ["Si", 0.8333, 0.3333, 0.5015], ["Si", 0.0, 0.6667, 0.5015], ["Si", 0.0, 0.1667, 0.5015], ["C", 0.1667, 0.6667, 0.4874], ["C", 0.3333, 0.0, 0.4874], ["C", 0.1667, 0.1667, 0.4874], ["C", 0.3333, 0.5, 0.4874], ["C", 0.5, 0.8333, 0.4874], ["C", 0.5, 0.3333, 0.4874], ["C", 0.6667, 0.6667, 0.4874], ["C", 0.8333, 0.0, 0.4874], ["C", 0.6667, 0.1667, 0.4874], ["C", 0.8333, 0.5, 0.4874], ["C", 0.0, 0.8333, 0.4874], ["C", 0.0, 0.3333, 0.4874], ["Si", 0.1667, 0.6667, 0.4451], ["Si", 0.3333, 0.0, 0.4451], ["Si", 0.1667, 0.1667, 0.4451], ["Si", 0.3333, 0.5, 0.4451], ["Si", 0.5, 0.8333, 0.4451], ["Si", 0.5, 0.3333, 0.4451], ["Si", 0.6667, 0.6667, 0.4451], ["Si", 0.8333, 0.0, 0.4451], ["Si", 0.6667, 0.1667, 0.4451], ["Si", 0.8333, 0.5, 0.4451], ["Si", 0.0, 0.8333, 0.4451], ["Si", 0.0, 0.3333, 0.4451], ["C", 1.0, 0.5, 0.4311], ["C", 0.1667, 0.8333, 0.4311], ["C", 0.0, 0.0, 0.4311], ["C", 0.1667, 0.3333, 0.4311], ["C", 0.3333, 0.6667, 0.4311], ["C", 0.3333, 0.1667, 0.4311], ["C", 0.5, 0.5, 0.4311], ["C", 0.6667, 0.8333, 0.4311], ["C", 0.5, 1.0, 0.4311], ["C", 0.6667, 0.3333, 0.4311], ["C", 0.8333, 0.6667, 0.4311], ["C", 0.8333, 0.1667, 0.4311], ["Si", 1.0, 0.5, 0.3886], ["Si", 0.1667, 0.8333, 0.3886], ["Si", 0.0, 0.0, 0.3886], ["Si", 0.1667, 0.3333, 0.3886], ["Si", 0.3333, 0.6667, 0.3886], ["Si", 0.3333, 0.1667, 0.3886], ["Si", 0.5, 0.5, 0.3886], ["Si", 0.6667, 0.8333, 0.3886], ["Si", 0.5, 1.0, 0.3886], ["Si", 0.6667, 0.3333, 0.3886], ["Si", 0.8333, 0.6667, 0.3886], ["Si", 0.8333, 0.1667, 0.3886], ["C", 0.1667, 0.6667, 0.3745], ["C", 0.3333, 0.0, 0.3745], ["C", 0.1667, 0.1667, 0.3745], ["C", 0.3333, 0.5, 0.3745], ["C", 0.5, 0.8333, 0.3745], ["C", 0.5, 0.3333, 0.3745], ["C", 0.6667, 0.6667, 0.3745], ["C", 0.8333, 0.0, 0.3745], ["C", 0.6667, 0.1667, 0.3745], ["C", 0.8333, 0.5, 0.3745], ["C", 0.0, 0.8333, 0.3745], ["C", 0.0, 0.3333, 0.3745], ["H", 0.1667, 0.6667, 0.3505], ["H", 0.3333, 0.0, 0.3505], ["H", 0.1667, 0.1667, 0.3505], ["H", 0.3333, 0.5, 0.3505], ["H", 0.5, 0.8333, 0.3505], ["H", 0.5, 0.3333, 0.3505], ["H", 0.6667, 0.6667, 0.3505], ["H", 0.8333, 0.0, 0.3505], ["H", 0.6667, 0.1667, 0.3505], ["H", 0.8333, 0.5, 0.3505], ["H", 0.0, 0.8333, 0.3505], ["H", 0.0, 0.3333, 0.3505], ["Si", 0.0031, 0.5017, 0.9981], ["Si", 0.169, 0.8351, 0.9986], ["Si", 0.0034, 0.0023, 0.9999], ["Si", 0.1716, 0.3406, 0.9971], ["Si", 0.3365, 0.6669, 0.9977], ["Si", 0.3357, 0.1673, 0.9992], ["Si", 0.5036, 0.5006, 0.9995], ["Si", 0.6725, 0.8353, 0.9992], ["Si", 0.502, 0.0015, 0.998], ["Si", 0.6688, 0.3326, 0.9985], ["Si", 0.8364, 0.6644, 0.9986], ["Si", 0.8336, 0.1663, 0.9993], ["C", 0.1684, 0.6665, 0.0132], ["C", 0.3337, 0.9994, 0.0139], ["C", 0.1684, 0.169, 0.0134], ["C", 0.3357, 0.5001, 0.014], ["C", 0.5019, 0.8327, 0.0129], ["C", 0.5009, 0.3321, 0.0138], ["C", 0.6686, 0.6662, 0.0139], ["C", 0.8356, 0.0007, 0.0142], ["C", 0.667, 0.1657, 0.014], ["C", 0.8333, 0.4975, 0.014], ["C", 0.9997, 0.8324, 0.0137], ["C", 0.0, 0.3323, 0.0132], ["Si", 0.1676, 0.6673, 0.0556], ["Si", 0.3341, 0.0004, 0.0559], ["Si", 0.1677, 0.1682, 0.0558], ["Si", 0.3341, 0.5006, 0.0559], ["Si", 0.5006, 0.8337, 0.0555], ["Si", 0.5006, 0.3335, 0.056], ["Si", 0.6675, 0.6671, 0.056], ["Si", 0.8341, 0.0007, 0.0562], ["Si", 0.6672, 0.1672, 0.056], ["Si", 0.8339, 0.4999, 0.0559], ["Si", 0.0002, 0.8333, 0.0559], ["Si", 0.0007, 0.3337, 0.0556], ["C", 0.1667, 0.5, 0.0704], ["C", 0.3333, 0.8333, 0.0704], ["C", 0.1667, 1.0, 0.0704], ["C", 0.3333, 0.3333, 0.0704], ["C", 0.5, 0.6667, 0.0704], ["C", 0.5, 0.1667, 0.0704], ["C", 0.6667, 0.5, 0.0704], ["C", 0.8333, 0.8333, 0.0704], ["C", 0.6667, 1.0, 0.0704], ["C", 0.8333, 0.3333, 0.0704], ["C", 0.0, 0.6667, 0.0704], ["C", 0.0, 0.1667, 0.0704], ["Si", 0.1667, 0.5, 0.1129], ["Si", 0.3333, 0.8333, 0.1129], ["Si", 0.1667, 1.0, 0.1129], ["Si", 0.3333, 0.3333, 0.1129], ["Si", 0.5, 0.6667, 0.1129], ["Si", 0.5, 0.1667, 0.1129], ["Si", 0.6667, 0.5, 0.1129], ["Si", 0.8333, 0.8333, 0.1129], ["Si", 0.6667, 1.0, 0.1129], ["Si", 0.8333, 0.3333, 0.1129], ["Si", 0.0, 0.6667, 0.1129], ["Si", 0.0, 0.1667, 0.1129], ["C", 0.1667, 0.6667, 0.1271], ["C", 0.3333, 0.0, 0.1271], ["C", 0.1667, 0.1667, 0.1271], ["C", 0.3333, 0.5, 0.1271], ["C", 0.5, 0.8333, 0.1271], ["C", 0.5, 0.3333, 0.1271], ["C", 0.6667, 0.6667, 0.1271], ["C", 0.8333, 0.0, 0.1271], ["C", 0.6667, 0.1667, 0.1271], ["C", 0.8333, 0.5, 0.1271], ["C", 0.0, 0.8333, 0.1271], ["C", 0.0, 0.3333, 0.1271], ["Si", 0.1667, 0.6667, 0.1694], ["Si", 0.3333, 0.0, 0.1694], ["Si", 0.1667, 0.1667, 0.1694], ["Si", 0.3333, 0.5, 0.1694], ["Si", 0.5, 0.8333, 0.1694], ["Si", 0.5, 0.3333, 0.1694], ["Si", 0.6667, 0.6667, 0.1694], ["Si", 0.8333, 0.0, 0.1694], ["Si", 0.6667, 0.1667, 0.1694], ["Si", 0.8333, 0.5, 0.1694], ["Si", 0.0, 0.8333, 0.1694], ["Si", 0.0, 0.3333, 0.1694], ["C", 1.0, 0.5, 0.1834], ["C", 0.1667, 0.8333, 0.1834], ["C", 0.0, 0.0, 0.1834], ["C", 0.1667, 0.3333, 0.1834], ["C", 0.3333, 0.6667, 0.1834], ["C", 0.3333, 0.1667, 0.1834], ["C", 0.5, 0.5, 0.1834], ["C", 0.6667, 0.8333, 0.1834], ["C", 0.5, 1.0, 0.1834], ["C", 0.6667, 0.3333, 0.1834], ["C", 0.8333, 0.6667, 0.1834], ["C", 0.8333, 0.1667, 0.1834], ["Si", 1.0, 0.5, 0.2258], ["Si", 0.1667, 0.8333, 0.2258], ["Si", 0.0, 0.0, 0.2258], ["Si", 0.1667, 0.3333, 0.2258], ["Si", 0.3333, 0.6667, 0.2258], ["Si", 0.3333, 0.1667, 0.2258], ["Si", 0.5, 0.5, 0.2258], ["Si", 0.6667, 0.8333, 0.2258], ["Si", 0.5, 1.0, 0.2258], ["Si", 0.6667, 0.3333, 0.2258], ["Si", 0.8333, 0.6667, 0.2258], ["Si", 0.8333, 0.1667, 0.2258], ["C", 0.1667, 0.6667, 0.24], ["C", 0.3333, 0.0, 0.24], ["C", 0.1667, 0.1667, 0.24], ["C", 0.3333, 0.5, 0.24], ["C", 0.5, 0.8333, 0.24], ["C", 0.5, 0.3333, 0.24], ["C", 0.6667, 0.6667, 0.24], ["C", 0.8333, 0.0, 0.24], ["C", 0.6667, 0.1667, 0.24], ["C", 0.8333, 0.5, 0.24], ["C", 0.0, 0.8333, 0.24], ["C", 0.0, 0.3333, 0.24], ["H", 0.1667, 0.6667, 0.264], ["H", 0.3333, 0.0, 0.264], ["H", 0.1667, 0.1667, 0.264], ["H", 0.3333, 0.5, 0.264], ["H", 0.5, 0.8333, 0.264], ["H", 0.5, 0.3333, 0.264], ["H", 0.6667, 0.6667, 0.264], ["H", 0.8333, 0.0, 0.264], ["H", 0.6667, 0.1667, 0.264], ["H", 0.8333, 0.5, 0.264], ["H", 0.0, 0.8333, 0.264], ["H", 0.0, 0.3333, 0.264], ["Sc", 0.4862, 0.804, 0.891], ["O", 0.8274, 0.6648, 0.652], ["O", 0.847, 0.232, 0.7682], ["O", 0.1634, 0.8293, 0.6512], ["O", 0.7546, 0.9213, 0.762], ["Sc", 0.4655, 0.3369, 0.6829], ["Sc", 0.8428, 0.1166, 0.8741], ["O", 0.9969, 0.5011, 0.9624], ["O", 0.5236, 0.2021, 0.9052], ["O", 0.2825, 0.1759, 0.7137], ["O", 0.0914, 0.8691, 0.8521], ["O", 0.4372, 0.6628, 0.7809], ["Sn", 0.8109, 0.2858, 0.814], ["O", 0.822, 0.3304, 0.9077], ["O", 0.6723, 0.0298, 0.7133], ["O", 0.8262, 0.4447, 0.8447], ["Sn", 0.6523, 0.3506, 0.7408], ["O", 0.5106, 0.4043, 0.7581], ["O", 0.6766, 0.999, 0.9081], ["O", 0.0247, 0.4345, 0.8061], ["O", 0.144, 0.6317, 0.7561], ["O", 0.1449, 0.5297, 0.7015], ["O", 0.6708, 0.3382, 0.6518], ["Sn", 0.6672, 0.0502, 0.7572], ["O", 0.5254, 0.7834, 0.8468], ["Sc", 0.4776, 0.6393, 0.6799], ["O", 0.6708, 0.482, 0.7043], ["O", 0.6955, 0.8375, 0.9629], ["O", 0.1759, 0.3558, 0.9614], ["O", 0.9971, 0.6827, 0.7027], ["O", 0.3653, 0.0706, 0.815], ["Sc", 0.7717, 0.5731, 0.8177], ["Sn", 0.2246, 0.6031, 0.7943], ["Sc", 0.1334, 0.9121, 0.8085], ["O", 0.3287, 0.8724, 0.7086], ["Sc", 0.9612, 0.9569, 0.7519], ["O", 0.5238, 0.437, 0.8266], ["Sn", 0.1714, 0.9922, 0.9337], ["O", 0.8438, 0.9392, 0.8571], ["O", 0.1698, 0.4017, 0.7655], ["Sc", 0.3383, 0.0308, 0.7299], ["O", 0.5129, 0.0116, 0.6518], ["Sc", 0.124, 0.1322, 0.6828], ["O", 0.6336, 0.0113, 0.8018], ["O", 0.3331, 0.1658, 0.9626], ["Sc", 0.6494, 0.1545, 0.9339], ["O", 0.8286, 0.6479, 0.9626], ["O", 0.8395, 0.336, 0.6988], ["Sc", 0.2854, 0.3393, 0.7401], ["Sc", 0.0123, 0.4054, 0.7418], ["Sc", 0.1147, 0.2879, 0.8054], ["O", 0.5105, 0.4981, 0.9631], ["Sc", 0.7955, 0.9417, 0.8134], ["O", 0.6645, 0.1659, 0.8511], ["Sn", 0.4528, 0.2705, 0.7978], ["O", 0.3762, 0.899, 0.8744], ["O", 0.9128, 0.1774, 0.8289], ["O", 0.6628, 0.3238, 0.9621], ["O", 0.3274, 0.6711, 0.653], ["O", 0.3379, 0.6597, 0.9619], ["Sc", 0.026, 0.351, 0.6777], ["O", 0.9975, 0.686, 0.8981], ["Sc", 0.1772, 0.7344, 0.8706], ["Sn", 0.9101, 0.8037, 0.8755], ["Sc", 0.6716, 0.6573, 0.9342], ["O", 0.9692, 0.7049, 0.7977], ["Sn", 0.6614, 0.1468, 0.6803], ["O", 0.5053, 0.0089, 0.9623], ["O", 0.3219, 0.1799, 0.6526], ["O", 0.9759, 0.1458, 0.9055], ["O", 0.995, 0.5089, 0.6509], ["O", 0.7475, 0.6409, 0.8562], ["Sn", 0.687, 0.3428, 0.8782], ["O", 0.6812, 0.4906, 0.9115], ["O", 0.1631, 0.8416, 0.9628], ["O", 0.8181, 0.1491, 0.9627], ["O", 0.9729, 0.9707, 0.7074], ["O", 0.6905, 0.7109, 0.8016], ["O", 0.2561, 0.7717, 0.8208], ["O", 0.5031, 0.5012, 0.6511], ["Sn", 0.8478, 0.0079, 0.9356], ["O", 0.8327, 0.1772, 0.6521], ["Sn", 0.2988, 0.5137, 0.9288], ["O", 0.8614, 0.4763, 0.7486], ["Sc", 0.8179, 0.8274, 0.6816], ["O", 0.2556, 0.6276, 0.8972], ["O", 0.6761, 0.3503, 0.794], ["Sn", 0.1909, 0.7172, 0.6831], ["O", 0.9827, 0.988, 0.6508], ["O", 0.6592, 0.8145, 0.6518], ["O", 0.9969, 0.0026, 0.7977], ["O", 0.5239, 0.1334, 0.7576], ["O", 0.1518, 0.3097, 0.6511], ["Sc", 0.472, 0.3275, 0.9316], ["Sc", 0.4639, 0.961, 0.8327], ["O", 0.0735, 0.2603, 0.7121], ["Sn", 0.8368, 0.5125, 0.6792], ["O", 0.2751, 0.4815, 0.8247], ["Sc", 0.634, 0.7023, 0.7539], ["O", 0.8429, 0.8335, 0.9152], ["O", 0.2589, 0.2338, 0.7838], ["O", 0.8379, 0.7409, 0.7472], ["O", 0.3355, 0.3647, 0.9116], ["O", 0.5087, 0.6608, 0.9146], ["O", 0.396, 0.4608, 0.7049], ["Sc", 0.887, 0.5297, 0.9302], ["O", 0.007, 0.0089, 0.9631], ["Sn", 0.9965, 0.6936, 0.7521], ["Sn", 0.4938, 0.6111, 0.8227], ["O", 0.6371, 0.7392, 0.7087], ["O", 0.1435, 0.916, 0.7563], ["O", 0.5337, 0.2032, 0.704]]}, "definitions": "The barrier for holes is the channel's valence edge less the insulator's, and that for electrons is the insulator's conduction edge less the channel's. By our own rule, the glass's valence edge passes over one filled level for every 20 anions, which in oxides usually puts it 0.2 to 0.7 eV under the highest, and with nitrogen can put it further. Its conduction edge passes over up to as many empty levels that are spread over fewer than ten atoms.", "notes_on_the_results": {"why_null": "Most of this design's stacks have no gap, so charge can cross their interfaces and pin the line-up. The mean barriers are left null, as are those of each stack with no gap."}, "run_times": ["r²SCAN and HSE06 on the channel's crystal (8 atoms): 8 s on 16 vCPUs (Intel Xeon).", "melt, quench and vibrations of the glass with PET-MAD, 6 runs (108 atoms): 2,103 to 2,204 s each on 4 vCPUs (AMD EPYC).", "r²SCAN relaxation of the glass in the DFT code, 6 runs (108 atoms): 97 to 537 s each on 16 vCPUs (AMD EPYC).", "levels of the glass in the DFT code, once with HSE06 and twice with dielectric-dependent PBE0, 6 runs (108 atoms): 332 to 601 s each on 16 vCPUs (AMD EPYC, Intel Xeon).", "melt and quench of the insulator on the channel with PET-MAD, 10 runs (280 atoms): 701 to 1,412 s each on 16 vCPUs (AMD EPYC, Intel Xeon).", "r²SCAN relaxation of the stack in the DFT code, 10 runs (376 atoms): 295 to 664 s each on 16 vCPUs (AMD EPYC, Intel Xeon)."]}